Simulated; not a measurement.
{"material": "amorphous Ga₂₆Sb₂₀Te₅₄", "family": "selector and phase-change alloys", "design": {"base": "Te", "second": "Sb", "second_percent": 20, "third": "Ga", "third_percent": 26, "fourth": null, "fourth_percent": 0}, "nominal_atomic_percent": {"Ga": 26.0, "Sb": 20.0, "Te": 54.0}, "method": "A learned potential (a NEP) cooled 6 melts of about 100 atoms (starting temperature 1200 K) at 0.7 K/ps, under 0.3 GPa, and another, PET-MAD, annealed them. r²SCAN+rVV10 then relaxed each glass's atoms and volume at 0 K. The melts were cooled under a load, which was chosen to bring six trial glasses near their measured densities. So fast a quench leaves more disorder than a real glass has, and the composition may really crystallise or unmix. VASP then calculated the cells in r²SCAN+rVV10 at one k-point, without spin. A cell counts as relaxed if no force is over 0.15 eV/Å. A learned potential proposes how the ions follow a strain or a field, and directions in which it slides are pinned. That can leave one cell's modulus a fifth too high. The moduli are Voigt's averages, an upper bound. Neighbours are counted within 0.4 Å of the sum of their covalent radii but not across four-membered rings, and their means are over the atoms. The mean bond length averages each kind of bond's median. The formation energy is from the elements' crystals and molecules, whose runs had their own cutoff and k-meshes, with no correction. The electrons' responses are plain r²SCAN's. The spectrum is of independent electrons on a finer mesh, with the empty bands raised by HSE06's shift. Tauc's line is fitted where α is 100,000 to 400,000 per cm. The index is at 1550 nm, from that spectrum alone. The index leaves out the defects' absorption, below the Tauc gap or under 0.25 eV in r²SCAN. A nearly gapless cell's index can be a fifth from the others'.", "check_against_measurements": {"summary": "Against measurements on chalcogenide films and glasses, this method's mean error, and its root-mean-square error in a change, were: density 3% low and 4% (32 cases, and 1 with no value); Young's modulus 14% low and 20% (32 cases); index 7% high and 11% (18 cases); dielectric constant κ 4% high and 24% (8 cases, and 2 with no value); Tauc gap 22% low and 29% (27 cases). Over amorphous materials of all sorts, they were 1% high and 2% for 50 bond lengths, and 1% high and 13% for 53 coordination numbers. Between like materials the Tauc gap did no better than predicting no change. There were too few cases to judge dielectric constant κ. No formation energy or thermal conductivity was compared.", "properties": {"density": {"bar": "met", "least_change_taken_as_resolved": "10%"}, "Young's modulus": {"bar": "missed, with an error in a change of 20%, against a bar of 13% and 44% for predicting no change", "least_change_taken_as_resolved": "22%"}, "refractive index": {"bar": "missed, with an error in a change of 11%, against a bar of 3.5% and 22% for predicting no change", "least_change_taken_as_resolved": "13%"}, "mean bond length": {"bar": "missed, with an error in a change of 2.7% among films, against a bar of 2% and 22% for predicting no change", "least_change_taken_as_resolved": "4%"}, "mean coordination number": {"bar": "missed, with an error in a change of 13% (15% among films), against a bar of 10% and 69% for predicting no change", "least_change_taken_as_resolved": "17%"}}, "failed": {"Tauc gap, between like materials": "an error in a change of 29%, against a bar of 9% and 24% for predicting no change"}}, "remarks": ["Tauc's line is fitted to the cells' mean r²SCAN spectrum of independent electrons, raised by that much, where α is 100,000 to 400,000 cm⁻¹."], "density_g_per_cm3": {"mean": 5.541, "standard_error": 0.018, "cells": 6}, "youngs_modulus_gpa": {"mean": 27.288, "standard_error": 0.647, "cells": 6}, "refractive_index": {"mean": 3.906, "standard_error": 0.044, "cells": 4}, "static_dielectric_constant": {"mean": 24.464, "standard_error": 0.58, "cells": 3}, "tauc_gap_ev": {"mean": 0.813, "standard_error": 0.041, "cells": 4}, "mean_coordination": {"mean": 3.04, "standard_error": 0.014, "cells": 6}, "mean_bond_length_angstrom": {"mean": 2.736, "standard_error": 0.004, "cells": 6}, "formation_energy_ev_per_atom": {"mean": -0.178, "standard_error": 0.003, "cells": 6}, "reuss_lower_bound_on_youngs_modulus_gpa": 25.028, "neighbours": {"Ga": {"Ga": {"number": 0.026, "median_distance_angstrom": 2.408}, "Sb": {"number": 0.212, "median_distance_angstrom": 2.694}, "Te": {"number": 3.756, "median_distance_angstrom": 2.654}}, "Sb": {"Ga": {"number": 0.275, "median_distance_angstrom": 2.694}, "Sb": {"number": 1.0, "median_distance_angstrom": 2.925}, "Te": {"number": 1.892, "median_distance_angstrom": 2.906}}, "Te": {"Ga": {"number": 1.809, "median_distance_angstrom": 2.654}, "Sb": {"number": 0.701, "median_distance_angstrom": 2.906}, "Te": {"number": 0.025, "median_distance_angstrom": 2.842}}}, "spectrum": {"note": "Near and below the gap it includes the defect states that so fast a quench leaves.", "photon_energy_ev": [0.3, 0.8, 1.3, 1.8, 2.3, 2.8, 3.3, 3.8], "epsilon_2": [0.0, 0.026, 4.654, 10.277, 13.499, 14.683, 14.63, 13.012]}, "notes_on_the_results": {"remarks": ["Cell 1 gave no response to a field. Its Born charges missed their sum rule by over 0.1 e an atom, as a stalled run's can, and it is left out.", "HSE06's highest filled and lowest empty levels at Γ, which may be a defect's, lie 1.03, 1.11, 1.01, 1.10 eV apart in the cells. It puts the six levels on each side of the gap 0.32 eV further apart, on average, than r²SCAN does.", "The cells' own indices are 3.900, 3.782, 3.978, 3.959, and those cells' mean density is 5.520 g/cm³."]}, "run_times": ["melt and quench on a learned NEP in LAMMPS, and an anneal on PET-MAD-S 1.6, 6 runs (100 atoms): 860 to 1,133 s each on 4 vCPUs (AMD EPYC).", "r²SCAN+rVV10 relaxation in VASP, 6 runs (100 atoms): 649 to 1,509 s each on 16 vCPUs (AMD EPYC).", "r²SCAN response to a field in VASP, 4 runs (100 atoms): 1,220 to 4,271 s each on 16 vCPUs (Intel Xeon).", "r²SCAN+rVV10 elastic constants in VASP, 6 runs (100 atoms): 759 to 1,024 s each on 16 vCPUs (AMD EPYC, Intel Xeon).", "HSE06 levels in VASP, 4 runs (100 atoms): 206 to 268 s each on 16 vCPUs (AMD EPYC, Intel Xeon).", "r²SCAN optical spectrum in VASP, 4 runs (100 atoms): 413 to 1,109 s each on 16 vCPUs (AMD EPYC, Intel Xeon).", "r²SCAN+rVV10 force constants in VASP, 3 runs (100 atoms): 617 to 746 s each on 16 vCPUs (AMD EPYC, Intel Xeon)."]}